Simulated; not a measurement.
{"material": "amorphous SiO₂/largely crystalline HfO₂ with an oxide layer of 75% Yb and 25% Ti", "family": "dipole layers between amorphous silica and largely crystalline hafnia", "design": {"dopant": "Ti", "codopant": "Yb", "share": 75}, "added_cations_1e14_per_cm2": {"Ti": 1.81, "Yb": 5.44}, "method": "Learned potentials made this structure. NEP89 quenched the two films, and PET-MAD relaxed them, and then, with every mass set to 25 u, melted the middle of the stack at 5000 K, held it at 3200 K for 4.5 ps, cooled it to 1400 K in 9 ps and then to 100 K, and relaxed it. r²SCAN in VASP at 420 eV (PAW, Γ point, dipole correction) then relaxed it for up to 12 steps, towards 0.12 eV/Å. Atoms tagged 0 stayed where the potentials put them, and those tagged 2 moved as one body. A threshold shift is the vacuum step of a blank, which is the same stack with a layer of HfO₂, less this stack's. The learned potential is poor for open 4f shells, so it melted Lu in place of Yb, and only the DFT relaxation tells the two apart. There Yb is trivalent, with its 4f electrons held in the core, so their levels are left out of the gap. Our DFT code has no PAW file of Eu, Gd or Yb with 4f in the core, so VASP calculated these cells. The undoped ones are our DFT code's.", "check_against_measurements": "This method missed its check: for six elements, differences between mean shifts were 0.32 V off, where 0.25 was allowed and predicting no change gives 0.44. That supports a large change's direction, and not its size. The other quantities are unchecked. Measured with Ti alone, in other stacks: about +0.25 V for 1 nm of its oxide (Maeng et al., Applied Physics Letters 96, 082905, 2010). No measured shift was compared for Yb.", "limits": "There is no silicon channel, gate metal or fixed charge, and the layer was put at the interface by hand. The potentials have no explicit long-range electrostatics. PET-MAD's energies favour large dipoles more than r²SCAN's do, so it probably exaggerates differences between layers. The slab's free faces can set its gap. The melt's height is fixed by an assumed volume for each oxide, which the added thickness mostly repeats.", "note": "This is one small glass. Its step scatters from glass to glass by 0.6 to 1.2 V, depending on the layer, so only the mean of many is a prediction. A state's shares are of its weight inside VASP's PAW spheres, and another division would give other shares.", "zero_of_the_shifts": "The blank only adds HfO₂ to HfO₂, which should shift nothing, yet its vacuum step lies 0.26 ± 0.05 V from that of the stack with no layer, for an unknown cause. So the zero of these shifts is unsure by about that much, and those from the blank were mostly more negative than the measured ones. This layer's mean shift is negative from the blank and positive from the stack with no layer, so the calculation doesn't show which way it moves a threshold.", "threshold_shift_of_all_cells_V": {"mean": -0.137, "standard_error": 0.068, "cells": 126, "mean_from_the_stack_with_no_layer": 0.123}, "r2SCAN": {"vacuum_step_hafnia_less_silica_eV": -0.582, "slab_gap_eV": 3.51, "highest_filled_state_shares": {"O": 0.94, "Si": 0.0, "Hf": 0.06, "Yb": 0.0, "Ti": 0.0}, "lowest_empty_state_shares": {"O": 0.12, "Si": 0.0, "Hf": 0.01, "Yb": 0.03, "Ti": 0.84}, "threshold_shift_V": -0.394, "largest_force_left_eV_per_angstrom": 0.092, "dopants": {"Ti": {"effective_coordination_number": 4.02, "oxygen_bond_angstrom": 1.85, "share_of_its_oxygens_on_Si": 0.33, "share_of_its_oxygens_on_Hf": 0.33}, "Yb": {"effective_coordination_number": 5.39, "oxygen_bond_angstrom": 2.232, "share_of_its_oxygens_on_Si": 0.43, "share_of_its_oxygens_on_Hf": 0.5}}, "Si_O_Si_bridges": 42, "oxygens_on_one_Si": 12, "O_O_bonds": 0}, "structure_from_the_learned_potentials": {"cell_angstrom": [10.5, 10.5, 29.0], "elements": "O O O O O O Si O Si Si Si O O O O O Si Si Si O O O O O O Si Si Si O O O Si O O O O Si O O O O Si O O O O Si Si O O Si Si O O Si O O O O O Si Si Si Si O O O Si O O O Si O O Hf O O Hf O Hf O O O Hf O Hf O O O O Hf O Hf Hf Hf Hf O O O O O O Hf O O O Hf O Hf O O O O Hf O O Hf Hf O O O Hf O O Hf O Hf O O O Hf Hf O O O Hf Hf O O O O Hf O O O O Yb O O O O Yb O O Ti Yb Yb Ti O O O O Yb Yb O", "tags": "101110011011010001010010011000100001011110010000100011110011111001010101211122122221221112212111211211222111121122221212211221122111221221112221111111111111111111111", "positions_angstrom": [[7.664, 2.421, 10.025], [5.072, 6.774, 6.437], [4.262, 7.035, 9.925], [7.964, 4.658, 11.612], [0.458, 8.356, 12.042], [7.881, 7.636, 6.1], [1.552, 8.604, 6.442], [6.187, 8.533, 10.67], [3.157, 5.828, 9.614], [4.148, 9.952, 6.275], [7.738, 9.036, 10.754], [6.714, 5.21, 14.309], [2.979, 3.093, 6.344], [3.197, 2.14, 11.896], [3.766, 5.393, 8.167], [9.77, 1.144, 8.531], [4.413, 2.364, 6.576], [8.033, 9.267, 13.807], [8.202, 1.289, 8.935], [3.341, 4.497, 10.493], [1.189, 4.68, 7.926], [5.832, 3.13, 6.268], [2.607, 9.838, 11.934], [2.469, 7.542, 7.307], [9.342, 5.638, 5.379], [6.529, 6.868, 14.386], [3.687, 0.595, 11.759], [9.357, 4.074, 5.825], [6.7, 7.83, 8.291], [0.802, 9.751, 7.306], [1.57, 6.298, 9.666], [0.252, 5.694, 8.787], [4.373, 0.968, 5.727], [9.897, 6.681, 7.786], [2.63, 5.498, 5.844], [6.705, 5.925, 9.896], [3.447, 0.871, 8.729], [7.532, 2.403, 12.775], [0.695, 10.003, 9.994], [5.493, 3.437, 11.523], [8.528, 7.526, 10.712], [7.42, 2.819, 6.548], [1.883, 1.278, 8.545], [3.169, 4.385, 12.998], [0.444, 3.66, 5.737], [4.423, 2.023, 8.164], [1.805, 4.212, 6.469], [0.62, 0.262, 8.545], [8.024, 9.642, 12.221], [3.784, 10.035, 7.867], [9.432, 7.019, 6.246], [6.34, 7.835, 6.714], [4.663, 0.216, 12.975], [9.577, 5.268, 9.812], [5.862, 7.31, 9.656], [5.3, 7.381, 13.543], [8.34, 2.939, 5.139], [7.462, 1.465, 7.481], [6.926, 9.97, 14.672], [4.032, 0.5, 10.187], [3.868, 3.626, 11.747], [8.228, 5.894, 10.506], [6.055, 4.04, 15.316], [3.541, 6.37, 6.892], [8.438, 3.956, 7.223], [7.959, 10.268, 9.67], [2.795, 9.296, 5.569], [7.136, 3.186, 11.435], [5.598, 9.187, 6.15], [0.49, 0.512, 12.548], [0.24, 7.899, 5.703], [0.973, 9.782, 11.578], [7.851, 3.074, 21.842], [9.373, 3.079, 18.086], [2.288, 9.478, 16.571], [9.221, 8.25, 20.22], [7.85, 10.075, 21.843], [4.012, 1.32, 22.34], [4.666, 3.364, 14.881], [1.347, 6.569, 23.435], [7.895, 1.322, 23.8], [10.379, 6.571, 22.041], [10.378, 3.071, 22.043], [8.174, 3.277, 19.721], [2.642, 4.82, 23.811], [1.347, 3.069, 23.435], [0.959, 10.046, 18.083], [0.087, 5.262, 13.604], [9.463, 4.798, 20.28], [7.894, 4.822, 23.798], [6.602, 3.069, 23.429], [3.825, 8.446, 20.209], [9.264, 4.82, 22.327], [2.491, 2.92, 19.694], [2.99, 6.735, 19.46], [7.908, 9.484, 19.289], [0.201, 1.32, 23.856], [9.729, 6.329, 17.913], [7.258, 5.056, 18.96], [5.455, 1.319, 23.861], [1.887, 0.9, 15.545], [6.323, 2.66, 19.138], [1.348, 10.069, 23.436], [0.2, 4.821, 23.857], [2.601, 6.573, 21.854], [2.229, 6.825, 14.009], [10.344, 1.226, 18.537], [1.395, 5.306, 18.969], [5.308, 4.513, 18.713], [10.377, 10.069, 22.044], [3.467, 10.367, 18.131], [1.284, 1.239, 20.011], [5.125, 10.07, 22.048], [6.601, 6.568, 23.429], [2.642, 1.323, 23.812], [5.454, 8.318, 23.86], [5.038, 1.182, 18.39], [9.265, 1.32, 22.328], [4.088, 9.066, 15.711], [2.6, 3.074, 21.852], [7.852, 6.573, 21.842], [10.325, 6.623, 19.784], [2.788, 7.839, 17.717], [2.642, 8.322, 23.809], [4.014, 8.319, 22.338], [6.036, 10.026, 18.787], [7.752, 6.095, 17.292], [5.454, 4.819, 23.86], [7.894, 8.321, 23.797], [9.052, 1.441, 20.153], [2.276, 9.843, 19.735], [0.195, 4.484, 17.307], [0.2, 8.318, 23.857], [5.125, 3.069, 22.048], [7.365, 7.866, 18.231], [6.602, 10.068, 23.43], [9.265, 8.319, 22.327], [1.327, 7.96, 19.905], [3.841, 1.453, 20.151], [3.876, 3.111, 18.106], [5.126, 6.569, 22.046], [4.012, 4.819, 22.339], [2.6, 10.076, 21.853], [3.794, 4.715, 20.158], [1.414, 9.058, 14.803], [6.478, 7.173, 15.99], [8.838, 3.692, 14.139], [7.984, 7.571, 13.898], [9.519, 9.542, 14.407], [1.336, 2.729, 17.912], [9.064, 4.911, 16.053], [0.11, 7.585, 13.864], [8.854, 10.492, 17.984], [10.012, 2.002, 14.701], [1.841, 5.105, 14.029], [5.167, 8.342, 17.492], [5.951, 1.265, 14.461], [0.349, 0.49, 14.378], [1.646, 4.382, 15.8], [6.013, 4.719, 16.784], [7.179, 2.886, 15.297], [4.942, 1.29, 16.425], [3.034, 2.587, 16.15], [3.627, 8.598, 13.727], [4.789, 6.432, 18.471]]}, "structure_after_r2SCAN": {"cell_angstrom": [10.5, 10.5, 29.0], "elements": "O O O O O O Si O Si Si Si O O O O O Si Si Si O O O O O O Si Si Si O O O Si O O O O Si O O O O Si O O O O Si Si O O Si Si O O Si O O O O O Si Si Si Si O O O Si O O O Si O O Hf O O Hf O Hf O O O Hf O Hf O O O O Hf O Hf Hf Hf Hf O O O O O O Hf O O O Hf O Hf O O O O Hf O O Hf Hf O O O Hf O O Hf O Hf O O O Hf Hf O O O Hf Hf O O O O Hf O O O O Yb O O O O Yb O O Ti Yb Yb Ti O O O O Yb Yb O", "tags": "101110011011010001010010011000100001011110010000100011110011111001010101211122122221221112212111211211222111121122221212211221122111221221112221111111111111111111111", "positions_angstrom": [[7.698, 2.444, 10.0], [5.072, 6.774, 6.437], [4.279, 7.041, 9.928], [8.016, 4.674, 11.6], [0.539, 8.392, 12.028], [7.881, 7.636, 6.1], [1.552, 8.604, 6.442], [6.226, 8.551, 10.676], [3.167, 5.836, 9.615], [4.148, 9.952, 6.275], [7.784, 9.053, 10.726], [7.002, 5.309, 14.203], [2.979, 3.093, 6.344], [3.266, 2.151, 11.877], [3.766, 5.393, 8.167], [9.77, 1.144, 8.531], [4.413, 2.364, 6.576], [8.247, 9.377, 13.736], [8.202, 1.289, 8.935], [3.355, 4.496, 10.474], [1.189, 4.68, 7.926], [5.832, 3.13, 6.268], [2.724, 9.836, 11.894], [2.469, 7.542, 7.307], [9.342, 5.638, 5.379], [6.785, 6.96, 14.286], [3.78, 0.616, 11.73], [9.357, 4.074, 5.825], [6.7, 7.83, 8.291], [0.802, 9.751, 7.306], [1.577, 6.301, 9.654], [0.252, 5.694, 8.787], [4.373, 0.968, 5.727], [9.897, 6.681, 7.786], [2.63, 5.498, 5.844], [6.72, 5.936, 9.905], [3.447, 0.871, 8.729], [7.608, 2.422, 12.737], [0.748, 9.983, 9.97], [5.555, 3.451, 11.467], [8.56, 7.539, 10.674], [7.42, 2.819, 6.548], [1.883, 1.278, 8.545], [3.301, 4.404, 12.972], [0.444, 3.66, 5.737], [4.423, 2.023, 8.164], [1.805, 4.212, 6.469], [0.62, 0.262, 8.545], [8.161, 9.714, 12.144], [3.784, 10.035, 7.867], [9.432, 7.019, 6.246], [6.34, 7.835, 6.714], [4.817, 0.259, 12.897], [9.584, 5.259, 9.801], [5.88, 7.323, 9.671], [5.554, 7.437, 13.419], [8.34, 2.939, 5.139], [7.462, 1.465, 7.481], [7.131, 10.075, 14.594], [4.09, 0.519, 10.157], [3.941, 3.632, 11.706], [8.25, 5.911, 10.497], [6.319, 4.155, 15.213], [3.541, 6.37, 6.892], [8.438, 3.956, 7.223], [7.954, 10.268, 9.62], [2.795, 9.296, 5.569], [7.192, 3.208, 11.408], [5.598, 9.187, 6.15], [0.645, 0.584, 12.458], [0.24, 7.899, 5.703], [1.081, 9.799, 11.548], [8.21, 3.222, 21.619], [9.682, 3.192, 17.902], [2.596, 9.617, 16.432], [9.571, 8.413, 20.009], [8.21, 10.223, 21.62], [4.372, 1.468, 22.116], [4.927, 3.519, 14.747], [1.706, 6.717, 23.212], [8.254, 1.47, 23.577], [10.738, 6.719, 21.818], [10.737, 3.219, 21.82], [8.495, 3.411, 19.52], [3.001, 4.968, 23.588], [1.706, 3.217, 23.212], [1.304, 10.19, 17.931], [0.231, 5.373, 13.505], [9.802, 4.936, 20.059], [8.253, 4.969, 23.575], [6.961, 3.216, 23.206], [4.183, 8.586, 19.989], [9.624, 4.968, 22.104], [2.828, 3.052, 19.515], [3.315, 6.872, 19.274], [8.252, 9.656, 19.105], [0.56, 1.468, 23.632], [10.012, 6.498, 17.745], [7.567, 5.195, 18.82], [5.814, 1.467, 23.638], [2.144, 1.04, 15.416], [6.653, 2.8, 18.938], [1.707, 10.216, 23.212], [0.56, 4.969, 23.634], [2.96, 6.721, 21.63], [2.41, 6.935, 13.913], [10.691, 1.368, 18.362], [1.705, 5.491, 18.781], [5.624, 4.65, 18.557], [10.736, 10.217, 21.821], [3.824, 10.47, 17.969], [1.632, 1.38, 19.826], [5.484, 10.217, 21.825], [6.96, 6.716, 23.205], [3.001, 1.471, 23.589], [5.813, 8.466, 23.637], [5.356, 1.332, 18.208], [9.624, 1.468, 22.104], [4.36, 9.166, 15.558], [2.959, 3.222, 21.629], [8.211, 6.721, 21.619], [10.664, 6.787, 19.598], [3.086, 7.98, 17.56], [3.001, 8.47, 23.586], [4.373, 8.467, 22.115], [6.408, 10.221, 18.571], [8.029, 6.267, 17.187], [5.814, 4.967, 23.637], [8.253, 8.469, 23.574], [9.395, 1.58, 19.952], [2.616, 9.97, 19.556], [0.456, 4.637, 17.189], [0.559, 8.466, 23.634], [5.485, 3.217, 21.825], [7.673, 8.029, 18.086], [6.961, 10.216, 23.206], [9.624, 8.467, 22.104], [1.672, 8.11, 19.746], [4.192, 1.602, 19.954], [4.195, 3.257, 17.936], [5.485, 6.716, 21.823], [4.372, 4.967, 22.116], [2.959, 10.224, 21.63], [4.106, 4.853, 19.972], [1.63, 9.177, 14.732], [6.726, 7.295, 15.875], [9.045, 3.816, 14.057], [8.234, 7.681, 13.815], [9.73, 9.67, 14.326], [1.652, 2.893, 17.758], [9.331, 5.05, 15.931], [0.283, 7.69, 13.885], [9.229, 10.614, 17.793], [10.261, 2.146, 14.575], [1.986, 5.214, 13.935], [5.456, 8.507, 17.374], [6.179, 1.375, 14.328], [0.589, 0.602, 14.305], [1.874, 4.529, 15.691], [6.287, 4.866, 16.658], [7.427, 2.985, 15.227], [5.156, 1.43, 16.251], [3.296, 2.74, 16.013], [3.877, 8.639, 13.626], [5.115, 6.567, 18.31]]}, "run_times": ["melt and quench of 2 cells with the learned potential PET-MAD, 64 runs (165 atoms): 2,220 to 6,643 s each on 4 vCPUs (AMD EPYC, Intel Xeon).", "r²SCAN relaxation in VASP, 127 runs (165 atoms): 1,233 to 15,288 s each on 16 vCPUs (AMD EPYC, Intel Xeon).", "HSE06 single point in VASP, 4 runs (165 atoms): 1,239 to 1,842 s each on 16 vCPUs (AMD EPYC, Intel Xeon)."]}